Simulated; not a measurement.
{"formula": "TiIr", "space_group": "Pm-3m", "property": "magnetic moments under pressure", "method": {"name": "r²SCAN, from cells of slightly less and more volume with the shape and atoms relaxed, at 0 K", "program": "dft", "known_error": "In our tests of r²SCAN on three strongly magnetic metals, the net moment's fall with pressure was within 12% of the measured one in two of them, but three times too small in YFe₂, and in 29 crystals whose d ln m/d ln V was 1 or more, another meta-GGA found no magnetic order in half, and typically differed by a factor of two in the rest."}, "notes": ["The values leave out spin–orbit coupling.", "The remaining notes are on the crystal's structure and ground state.", "A real form can lie above another if it is made at high pressure or temperature. DFT can also misrank two forms, as r²SCAN puts rutile above anatase, and hcp Co above bcc.", "The magnetic orders were compared without spin–orbit coupling, which is strong on Ir, and can change which is lowest."], "caution": "Some of these results are doubtful; see the notes after them.", "values": {"log_moment_slope_with_log_volume": 1.71, "hydrostatic_bulk_modulus_GPa": 230}, "structure": {"cell": {"a": 3.106}, "sites": [["Ti", "1a", 0, 0, 0], ["Ir", "1b", 0.5, 0.5, 0.5]], "relaxed_in": "r²SCAN", "starting_structure": "a calculated one from the Materials Project"}, "ground_state": {"method": "r²SCAN", "program": "dft", "energy_above_hull_meV_per_atom": 112, "magnetic_order": "ferromagnetic"}, "notes_on_the_results": {"notes": ["With 2% less and more volume (steps of 0.02 in ln V), and the shape and atoms relaxed, in the same magnetic order, the pressure changes by +4.81 and −4.41 GPa, which is a bulk modulus of 230 GPa.", "The integral of the spin density's size, which is 0.37 μB per atom, changes by −3.46% when squeezed and by +3.39% when stretched, so d ln m/d ln V is 1.71. The net moment changes by −0.023 and +0.023 μB per formula unit.", "Its elastic constants didn't settle whether the structure is mechanically stable, and these results are for it with its symmetry kept.", "The remaining notes are on the crystal's structure and ground state.", "The crystal lies 112 meV per atom above another structure of this formula, one from OQMD in space group Cmmm.", "DFT often gives a metal weak moments that the real one lacks, so this one's may not be real."]}, "run_times": {"this_property": ["r²SCAN relaxation in a fixed cell, 3 runs (2 atoms, 6,750 k-points, spin-polarised, 1 step): 13 to 14 s each on 4 vCPUs (Intel Xeon), summing to 40 s."]}}